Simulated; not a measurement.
{"material": "5 layers of BN, stacked as Ab Bc Ca Ab Ca", "series": ["5 layers of BN: the stacking changes"], "method": "Plane-wave PAW DFT in VASP, with static nuclei and a dipole correction, for a free-standing stack. It's relaxed in r²SCAN+rVV10 at 550 eV and 15×15 k-points, and again in each of rev-vdW-DF2, optB86b-vdW and LDA, on that method's own lattice. The lattice is the lone layer's. HSE06-D3(BJ) gives single points on the r²SCAN+rVV10 structures, at 450 eV and 12×12 k-points. Levels are generalised Kohn–Sham ones, on the mesh and the lines of symmetry, or for HSE06 on its mesh and at the main method's edges and valleys. Spin–orbit coupling is left out unless it's named, and starts with spin were tried in r²SCAN+rVV10. Each layer's type of structure is assumed, and it may never have been made in that form. The stacking is chosen, and keeps its threefold symmetry. It needn't be the lowest. The FFT grids are set by hand, so that compared runs share them, and VASP warns wherever one is under its accurate size.", "definitions": "A stacking's letters are its planes' sites from the bottom, with capitals for the anions and a space between layers. Two layers are parallel if the sites run the same way from the first plane of each to its second. The binding energy is against the layers alone on the same lattice, per area of one interface, and a spacing is between the facing planes of atoms. The potential's step is the electrostatic potential in the vacuum above less that below, and so is positive where the dipole points up. An electron's vacuum level is that much higher below than above. The polarisation is the dipole per area, which is ε₀ times the step. The moved electrons are those that cross the middle of a gap as the layers are put together.", "known_errors": ["Against measurements, r²SCAN+rVV10's mean absolute error, as a share of their mean, is 16% for the steps of BN's and four dichalcogenides' parallel stacks of 2 to 6 layers (chiefly Wang et al., arXiv:2108.07659, and Cao et al., arXiv:2407.20303; 14 values, mostly too low; 18% in changes between like cases, with 13 of 16 the right way; mark met); 0.3% for hexagonal layers' lattice constants, against their bulk crystals' (11 values, mostly too high; 2.2% in changes between like cases, with 53 of 53 the right way; mark met); 1.6% for the distances between layers' middles, against their bulk crystals' (13 values, mostly too high; 3.4% in changes between like cases, with 67 of 67 the right way; mark met). The marks are our own, and were set beforehand.", "r²SCAN+rVV10's steps are 10% off measured ones in bilayers and 20% in thicker stacks, for BN and dichalcogenides. It puts MoS₂'s above those of WS₂, MoSe₂ and WSe₂, where the one study of all four puts it lowest.", "The LDA has no long-range dispersion. Its binding energies in an early sample of bilayers differ from r²SCAN+rVV10's by 34% (144 cases, mostly below, and 50% at worst).", "Band edges and gaps weren't checked against measurements. These methods' gaps, HSE06's included, are usually under a free layer's quasiparticle gap."], "layers": [{"layer": "BN", "structure": "a flat honeycomb", "r²SCAN+rVV10": {"own_lattice_constant_A": 2.498, "strain_percent": 0.0, "size_of_its_own_step_V": 0.0}}], "each_layer_against_the_one_below": ["parallel", "parallel", "parallel", "parallel"], "lattice_constant_A": {"r²SCAN+rVV10": 2.498, "rev-vdW-DF2": 2.509, "optB86b-vdW": 2.51, "LDA": 2.489}, "binding_energy_meV_per_A2": {"r²SCAN+rVV10": 21.52, "LDA": 10.28}, "spacings_from_the_bottom_A": {"r²SCAN+rVV10": [3.277, 3.264, 3.264, 3.277], "rev-vdW-DF2": [3.272, 3.261, 3.261, 3.272], "optB86b-vdW": [3.258, 3.25, 3.25, 3.258], "LDA": [3.228, 3.233, 3.232, 3.227]}, "potential's_step_mV": {"r²SCAN+rVV10": 248.5, "rev-vdW-DF2": 282.9, "optB86b-vdW": 291.8, "LDA": 295.3, "HSE06-D3(BJ)": 235.6}, "methods_agree_on_its_sign": "yes", "polarisation_pC_per_m": {"r²SCAN+rVV10": 2.2, "rev-vdW-DF2": 2.505, "optB86b-vdW": 2.584, "LDA": 2.615, "HSE06-D3(BJ)": 2.086}, "rise_of_the_mean_potential_at_the_atoms_from_each_layer_to_the_next_mV": {"r²SCAN+rVV10": [143.2, 126.1, 118.3, -139.0], "rev-vdW-DF2": [163.0, 143.1, 134.0, -157.0], "rev-vdW-DF2 with spin–orbit coupling": [163.0, 143.1, 134.0, -157.0], "optB86b-vdW": [163.2, 147.2, 138.6, -156.9], "LDA": [163.4, 147.8, 141.7, -157.4], "HSE06": [133.5, 119.0, 112.6, -128.9]}, "electrons_moved_up_across_each_gap_1e12_per_cm2": {"r²SCAN+rVV10": [-3.26, -3.21, -3.22, 3.29]}, "gap_eV": {"r²SCAN+rVV10": 4.63, "rev-vdW-DF2": 3.983, "rev-vdW-DF2 with spin–orbit coupling": 3.983, "optB86b-vdW": 3.99, "LDA": 3.856, "HSE06": 5.383}, "valence_and_conduction_edges_against_the_vacuum_above_eV": {"r²SCAN+rVV10": [-5.845, -1.215], "rev-vdW-DF2": [-5.755, -1.772], "rev-vdW-DF2 with spin–orbit coupling": [-5.755, -1.772], "optB86b-vdW": [-5.716, -1.726], "LDA": [-5.841, -1.985], "HSE06": [-6.388, -1.005]}, "their_places": {"r²SCAN+rVV10": ["K, with 100%, 0%, 0%, 0% and 0% on the layers from the bottom", "M, with 3%, 15%, 31%, 45% and 6% on the layers from the bottom"], "rev-vdW-DF2 with spin–orbit coupling": ["K, with 100%, 0%, 0%, 0% and 0% on the layers from the bottom", "M, with 2%, 13%, 29%, 48% and 7% on the layers from the bottom"], "HSE06": ["K, with 100%, 0%, 0%, 0% and 0% on the layers from the bottom", "M, with 4%, 16%, 31%, 43% and 7% on the layers from the bottom"]}, "r²SCAN+rVV10_structure": {"cell_A": [[2.1632, -1.2489, 0.0], [2.1632, 1.2489, 0.0], [0.0, 0.0, 27.0]], "fractional_positions": {"N": "0.0000 0.0000 0.2577; 0.3333 0.3333 0.3791; 0.6667 0.6667 0.5000; 0.0000 0.0000 0.6209; 0.6667 0.6667 0.7423", "B": "0.3333 0.3333 0.2578; 0.6667 0.6667 0.3791; 0.0000 0.0000 0.5000; 0.3333 0.3333 0.6209; 0.0000 0.0000 0.7422"}}, "run_times": ["r²SCAN+rVV10 relaxation in VASP, 3 runs (2 atoms): 38 to 86 s each on 8 vCPUs (AMD EPYC).", "r²SCAN+rVV10 relaxation in VASP (10 atoms): 381 s on 16 vCPUs (AMD EPYC).", "r²SCAN+rVV10 single point and bands in VASP (10 atoms): 155 s on 32 vCPUs (AMD EPYC).", "rev-vdW-DF2 relaxation in VASP, 3 runs (2 to 10 atoms): 40 to 407 s each on 8 vCPUs (AMD EPYC).", "rev-vdW-DF2 single point and bands in VASP (10 atoms): 86 s on 16 vCPUs (AMD EPYC).", "rev-vdW-DF2 single point and bands with spin–orbit coupling in VASP (10 atoms): 375 s on 32 vCPUs (AMD EPYC).", "optB86b-vdW relaxation in VASP, 3 runs (2 to 10 atoms): 53 to 405 s each on 8 vCPUs (AMD EPYC).", "optB86b-vdW single point and bands in VASP (10 atoms): 174 s on 16 vCPUs (Intel Xeon).", "LDA relaxation in VASP, 3 runs (2 to 10 atoms): 17 to 272 s each on 8 vCPUs (AMD EPYC).", "LDA single point and bands in VASP (10 atoms): 62 s on 16 vCPUs (AMD EPYC).", "r²SCAN+rVV10 single points with spin in VASP (10 atoms): 477 s on 16 vCPUs (AMD EPYC).", "r²SCAN+rVV10 single points of the layers, together and alone, in VASP (10 atoms): 302 s on 16 vCPUs (AMD EPYC).", "HSE06-D3(BJ) single point in VASP (10 atoms): 347 s on 32 vCPUs (Intel Xeon)."]}